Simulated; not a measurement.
{"formula": "GdTaO4", "space_group": "C2/c", "property": "band gap", "method": {"name": "HSE06, without phonons or spin–orbit coupling, but for the values that name the coupling", "program": "dft", "known_error": "In our tests on 35 oxides of early transition metals to which it gave over 4 eV, HSE06's gap was always wider than the measured one, mostly an edge of absorption, by 1.0 eV on average."}, "notes": ["That is with the moments along c, and is only an estimate, since a magnet's band edges may be other states in the two methods.", "Coordinates of k are in the reciprocal axes of the conventional cell.", "The remaining notes are on the crystal's structure and ground state.", "r²SCAN can choose the wrong magnetic order, or give one to a crystal that really has none."], "structure": {"cell": {"a": 7.052, "b": 11.092, "c": 5.087, "beta": 130.34}, "sites": [["Gd", "4e", 0, 0.1317, 0.25], ["Ta", "4e", 0, 0.6006, 0.25], ["O", "8f", 0.1547, 0.2917, 0.6607], ["O", "8f", 0.2394, 0.4685, 0.2075]], "relaxed_in": "r²SCAN", "starting_structure": "a calculated one from the Materials Project"}, "values": {"band_gap_eV": 5.73, "gap_type": "indirect", "valence_top_at": "Γ", "conduction_bottom_at": "zone-boundary point k = (0, 1, 0)", "least_direct_gap_eV": 5.91, "least_direct_gap_at": "zone-boundary point k = (0, 1, 0)", "band_gap_with_spin_orbit_eV": 5.72}, "ground_state": {"method": "r²SCAN", "program": "dft", "energy_above_hull_meV_per_atom": 0, "band_gap_eV": 4.59, "band_gap_with_spin_orbit_eV": 4.58, "magnetic_order": "antiferromagnetic"}, "notes_on_the_results": {"notes": ["The gap with spin–orbit coupling is HSE06's, less the 0.01 eV that the coupling takes from the gap in r²SCAN on this structure."]}, "run_times": {"this_property": ["HSE06 single point with band energies (12 atoms, 45 k-points, bands at 7 k-points, spin-polarised): 97 s on 16 vCPUs (AMD EPYC)."]}}